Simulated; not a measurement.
{"formula": "Hf2ON2", "space_group": "P1", "property": "refractive index and optical absorption", "method": {"name": "r²SCAN by independent particles, moved to HSE06's gap, without excitons, local fields, phonons or spin–orbit coupling", "program": "dft", "known_error": "In our tests on 54 crystals with direct gaps over 1.2 eV, it missed the refractive index measured below the gap by 3% on average, while Abbe numbers were about a quarter too high, and absorption near the edge was often only half the measured."}, "notes": ["The onsets share the error of HSE06's gap. In our tests on 150 semiconductors to which it gave 1 to 4 eV, HSE06 missed the measured gap by 0.3 eV on average, and was up to about 1 eV too narrow in ionic ones.", "The remaining notes are on the crystal's structure and ground state.", "The gap in r²SCAN is typically 20 to 30% too narrow, by our tests."], "values": {"refractive_index_at_long_wavelengths": 2.48, "electronic_permittivity": 6.14, "refractive_index_at_589_nm": 2.58, "refractive_index_at_589_nm_by_polarisation": {"at 53° from a": 2.55, "at 40° from b": 2.58, "at 39° from c": 2.59}, "birefringence_at_long_wavelengths": 0.033, "birefringence_at_589_nm": 0.04, "abbe_number": 21, "onset_of_direct_absorption_at_1_per_μm_eV": 3.74, "onset_above_band_gap_eV": 0.61, "onset_of_direct_absorption_at_10_per_μm_eV": 4.24, "direct_absorption_at_589_nm_per_μm": 0, "efficiency_of_an_ideal_solar_cell_0.5_μm_thick_by_direct_absorption_percent": 0.8}, "structure": {"cell": {"a": 8.673, "b": 8.708, "c": 8.71, "alpha": 109.6, "beta": 109.46, "gamma": 109.2}, "sites": [["Hf", "1a", 0, 0, 0], ["Hf", "1a", 0.0068, 0.5043, 0.5027], ["Hf", "1a", 0.0368, 0.2858, 0.8139], ["Hf", "1a", 0.2152, 0.2423, 0.5359], ["Hf", "1a", 0.2419, 0.0329, 0.784], ["Hf", "1a", 0.2598, 0.5446, 0.2826], ["Hf", "1a", 0.2914, 0.8208, 0.0361], ["Hf", "1a", 0.4685, 0.7854, 0.7488], ["Hf", "1a", 0.4956, 0.5599, 0.0694], ["Hf", "1a", 0.5054, 0.0646, 0.5667], ["Hf", "1a", 0.5303, 0.2754, 0.3072], ["Hf", "1a", 0.7154, 0.7513, 0.544], ["Hf", "1a", 0.7503, 0.5306, 0.7938], ["Hf", "1a", 0.7612, 0.0525, 0.2943], ["Hf", "1a", 0.792, 0.3327, 0.0437], ["Hf", "1a", 0.9706, 0.7905, 0.2568], ["O", "1a", 0.017, 0.2624, 0.0614], ["O", "1a", 0.0248, 0.759, 0.0216], ["O", "1a", 0.2694, 0.4986, 0.5251], ["O", "1a", 0.4833, 0.3176, 0.5495], ["O", "1a", 0.5286, 0.7973, 0.0167], ["O", "1a", 0.5308, 0.0656, 0.8378], ["O", "1a", 0.7667, 0.8102, 0.3333], ["O", "1a", 0.8009, 0.5447, 0.5623], ["N", "1a", 0.0288, 0.5795, 0.2989], ["N", "1a", 0.211, 0.7597, 0.7527], ["N", "1a", 0.225, 0.992, 0.5149], ["N", "1a", 0.2389, 0.5711, 0.0483], ["N", "1a", 0.2805, 0.0772, 0.0582], ["N", "1a", 0.3028, 0.3075, 0.8218], ["N", "1a", 0.4852, 0.4928, 0.277], ["N", "1a", 0.4897, 0.8061, 0.5176], ["N", "1a", 0.5157, 0.0233, 0.3219], ["N", "1a", 0.7118, 0.5303, 0.0165], ["N", "1a", 0.7169, 0.7677, 0.7979], ["N", "1a", 0.7355, 0.2599, 0.2355], ["N", "1a", 0.7836, 0.2949, 0.7759], ["N", "1a", 0.9761, 0.0003, 0.7353], ["N", "1a", 0.9841, 0.2773, 0.5577], ["N", "1a", 0.99, 0.0439, 0.2493]], "relaxed_in": "r²SCAN", "starting_structure": "a calculated one from the Materials Project"}, "ground_state": {"method": "r²SCAN", "program": "dft", "energy_above_hull_meV_per_atom": 2, "magnetic_order": "none"}, "notes_on_the_results": {"notes": ["Every transition is moved up by 0.75 eV, which makes the least direct gap 3.27 eV, as in HSE06. The band gap in HSE06 is 3.13 eV, and without phonons nothing is absorbed between the two.", "The transition across r²SCAN's least direct gap, at Γ, is weak: its Kane energy 2|p|²/m is 0.04 eV, as a mean over polarisations. The first transition at that point whose mean Kane energy is 1 eV or more lies 0.86 eV higher.", "Direct absorption that is under 1 per μm, but can still matter in a thick piece, begins at the least direct gap of 3.27 eV.", "Some polarisation reaches 1 per μm at 3.62 eV, and at 3.88 eV all of them do, a spread of 0.26 eV. The first polarisation lies at 49° from b and the last at 36° from c, 75° apart.", "Up to 10 eV, the mean ε₂, smoothed by 0.1 eV, has peaks of 7.4 at 5.3 eV and 7.1 at 7.4 eV.", "Sunlight (AM1.5G) offers 1.2 mA/cm² above the band gap of 3.13 eV, of which a film 500 nm thick on a mirror, with no reflection at its front, absorbs 0.3 by direct transitions. With only the radiative loss of a perfect absorber with that gap, a film's efficiency would be 0.8%."]}, "run_times": {"this_property": ["HSE06 single point with band energies (40 atoms, 3×3×3 k-mesh, bands at 7 k-points): 1.8 min on 32 vCPUs (AMD EPYC).", "r²SCAN single point with independent-particle optics (40 atoms, 48 k-points, 464 bands, k·p interpolation between the k-points): 3.1 min on 16 vCPUs (AMD EPYC).", "r²SCAN single point with independent-particle optics (40 atoms, 48 k-points, 1 k-point for the optics, 141 empty bands): 93 s on 16 vCPUs (AMD EPYC).", "Together these used 2.2 vCPU-hours."]}}